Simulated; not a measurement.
{"material": "amorphous Si₄₅H₃₉C₁₆ at 2.186 g/cm³", "nominal_atomic_percent": {"C": 16.0, "H": 39.0, "Si": 45.0}, "how_its_cells_were_made": "Learned potentials (NEPs) cooled 6 melts of about 138 atoms (starting temperature 3000 to 3300 K) at 6.7 to 7.1 K/ps, at the stated density. Of several coolings of each, the amorphous one of lowest energy was annealed by the learned potential PET-MAD. The amorphous ones were 6 from NEP89. VASP, in r²SCAN+rVV10 without spin, then relaxed each glass's atoms at 0 K. Springs hindered gas molecules from forming while it was hot. The density is an input. So fast a quench leaves far more dangling bonds than a real film has, and the composition may really crystallise or unmix.", "caution": "Some of these results are doubtful; see the notes after them.", "remarks": ["Some of these results are doubtful; see the notes after them."], "cells": 6, "density": {"method": "It's an input.", "g_per_cm3": 2.19}, "pressure": {"method": "The static pressure at that density, in r²SCAN+rVV10 by our DFT code.", "known_error": "It was within 1.5 GPa of VASP's in 19 films. It depends on the quench, and isn't a prediction of a deposited film's stress.", "gpa": 6.3}, "thermal_conductivity": {"method": "Calculated by the harmonic theory of Allen and Feldman, in r²SCAN+rVV10 without spin, by our plane-wave PAW DFT code. That relaxed each cell's atoms again at its volume, to 0.003 eV/Å, and found its force constants by perturbation theory, at 500 eV and the k-point (¼, ¼, ¼). They were interpolated to 4×4×4 wavevectors. The long-ranged forces of the Born charges are left out in every cell, and the levels there are smeared by 0.05 eV. A mode's diffusivity sums its couplings to the others by the heat flux, and we gave that sum's delta function a Gaussian's standard deviation of 1.2 meV, which is four spacings of the lower half of the modes. The modes have Bose–Einstein statistics, and the structure is frozen at every temperature. Anharmonicity, the long free paths of sound waves, any electrons' heat and a film's interfaces are left out.", "known_error": "It failed its check, and can read far too low. For 17 films of silicon nitride, silicon and carbon at room temperature, it gave a median 0.7 of the measured value, and 0.4 to 1.0 for eight in ten. It told them apart no better than one constant does. Hydrogenated silicon came out at a third of the measured value, and a bulk diamond-like carbon at under a tenth. Three carbon films read 0.8 to 1.5 at room temperature, and 0.4 to 0.9 at 100 K.", "numerical_tests": "In tests on ten networks' cells, more k-points moved the value at 300 K by 1% or less, and the Born charges' forces by up to 3%. Twice the atoms raised silicon's by 11%. VASP's force constants, with our own sum, agreed within about 1% in one cell.", "cautions": ["Some of these results are doubtful; see the notes after them."], "at_300_k_w_per_m_k": 0.583, "its_standard_error_over_the_cells": 0.005, "by_cell_at_300_k_w_per_m_k": {"1": 0.596, "2": 0.587, "3": 0.566, "4": 0.572, "5": 0.598, "6": 0.578}, "thermal_diffusivity_at_300_k_mm2_per_s": 0.302, "by_temperature_w_per_m_k": {"100 K": 0.355, "150 K": 0.46, "200 K": 0.521, "250 K": 0.558, "300 K": 0.583, "400 K": 0.611, "500 K": 0.626, "600 K": 0.635}, "notes_on_the_results": {"cautions": ["In cell 3, halving or doubling the Gaussian changes the value at 100 K by 11%.", "Cell 6: Its response to a field was very uneven, or off by over 10% by the program's estimate, so it was run again without the field."]}}, "minimum_thermal_conductivity": {"method": "Cahill and Pohl's formula, for comparison, with the speeds of sound from Voigt's averages of VASP's r²SCAN+rVV10 elastic constants. For those a learned potential proposed how the ions follow a strain.", "known_error": "For 17 films, the value at 300 K was a median 0.75 of the measured one, and 0.55 to 1.5 for eight in ten. It told them apart no better than one constant does.", "longitudinal_and_transverse_speeds_km_per_s": [7.38, 3.97], "at_300_k_w_per_m_k": 1.3, "at_high_temperature_w_per_m_k": 1.7}, "thermodynamics": {"method": "Our harmonic sums over the same r²SCAN+rVV10 modes of our DFT code, at constant volume.", "known_error": "They weren't checked against measurements. They leave out anharmonicity, expansion, the glass transition and the configurational entropy.", "heat_capacity_j_per_g_k": {"100 K": 0.334, "150 K": 0.518, "200 K": 0.668, "250 K": 0.787, "300 K": 0.884, "400 K": 1.03, "500 K": 1.14, "600 K": 1.22}, "vibrational_entropy_at_300_k_j_per_k_and_mole_of_atoms": 12.8, "zero_point_energy_mev_per_atom": 161.0}, "vibrations": {"method": "Our sums over the same harmonic r²SCAN+rVV10 modes and Allen–Feldman diffusivities of our DFT code, with the cells pooled. A participation ratio is 1 where all atoms share a mode's energy equally.", "known_error": "They weren't checked against measurements. In four cells of various glasses, VASP's wavenumbers agreed within about 5 cm⁻¹ (root mean square). So small a cell describes the lowest band poorly, and overstates a localised mode's participation ratio.", "columns": ["per cent of the modes", "their mean diffusivity in mm²/s", "per cent of the conductivity at 300 K", "their mean participation ratio at Γ"], "by_wavenumber_per_cm": {"0 to 200": [18.7, 0.553, 62.9, 0.34], "200 to 400": [19.4, 0.275, 28.5, 0.3], "400 to 600": [18.6, 0.099, 7.7, 0.18], "600 to 800": [9.2, 0.029, 0.7, 0.07], "800 to 1000": [5.4, 0.014, 0.1, 0.06], "1000 to 1200": [4.5, 0.007, 0.0, 0.05], "1200 to 1400": [5.6, 0.007, 0.0, 0.05], "1400 to 1600": [5.7, 0.013, 0.0, 0.05], "1800 to 2000": [0.2, 0.0, 0.0, 0.01], "2000 to 2200": [1.1, 0.001, 0.0, 0.01], "2200 to 2400": [1.1, 0.001, 0.0, 0.01], "2800 to 3000": [1.8, 0.001, 0.0, 0.01], "3000 to 3200": [8.4, 0.002, 0.0, 0.02], "3200 to 3400": [0.3, 0.0, 0.0, 0.01]}}, "notes_on_the_results": {"caution": ["Some or all of this glass's cells have partly unmixed, into domains about as wide as a cell. So the values can depend on the cell's size, and needn't be a uniform glass's."], "remarks": ["The cells together hold free molecules, which a real film might lose: 3 C2H6, 1 C3H8, 3 CH4."]}, "run_times": ["r²SCAN+rVV10 relaxation, perturbation theory and Allen–Feldman sums in our DFT code, 6 runs (138 to 140 atoms): 1,389 to 1,841 s each on 16 vCPUs (AMD EPYC).", "r²SCAN+rVV10 relaxation, perturbation theory with a field and Allen–Feldman sums in our DFT code (138 atoms): 1,763 s on 16 vCPUs (AMD EPYC)."]}